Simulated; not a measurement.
{"formula": "Sc4In2O9", "space_group": "P-3c1", "property": "dielectric response", "method": {"name": "r²SCAN perturbation theory, at 0 K", "program": "dft", "known_error": "In our tests against measurements, in r²SCAN, electronic permittivities under 5, in transition metals' compounds, were typically 10% off (4 crystals), and static ones under 20 were 4% off (85, mostly measured at room temperature)."}, "notes": ["The indices and the reflectance, at normal incidence, hold well below the gap and above the vibrations, and the polarisability is by Clausius and Mossotti's relation. A single permittivity is a mean over directions, and the single index and the reflectance follow from the mean electronic permittivity. The principal indices are listed lowest first, and the birefringence is their spread.", "Tensors have x along a and y in the plane of a and b, and a Born tensor is that of the atom at its site's listed position, with a row for each direction of the field. An element's sites are numbered in the structure's order.", "The listed frequencies are harmonic, at Γ and transverse, with each degenerate set given once. Stability away from Γ wasn't calculated.", "The remaining notes are on the crystal's structure and ground state.", "The gap in r²SCAN is typically 20 to 30% too narrow, by our tests."], "structure": {"cell": {"a": 5.382, "c": 14.412}, "sites": [["Sc", "4d", "1/3", "2/3", 0.022], ["Sc", "4d", "1/3", "2/3", 0.3116], ["In", "4c", 0, 0, 0.1426], ["O", "6f", 0.3069, 0, 0.25], ["O", "12g", 0.0339, 0.3764, 0.9177]], "relaxed_in": "r²SCAN", "starting_structure": "a calculated one from the Alexandria database"}, "values": {"static_permittivity": 16.3, "electronic_permittivity": 4.33, "ionic_permittivity": 12.0, "refractive_index": 2.08, "principal_refractive_indices": [2.038, 2.102, 2.102], "birefringence": 0.065, "reflectance_below_the_gap": 0.123, "electronic_polarisability_Å3_per_formula_unit": 22.7, "static_permittivity_tensor": [[15.8, 0, 0], [0, 15.8, 0], [0, 0, 17.3]], "electronic_permittivity_tensor": [[4.42, 0, 0], [0, 4.42, 0], [0, 0, 4.15]], "born_charges_e": [{"site": "Sc1", "mean": 3.82, "tensor": [[3.95, -0.07, 0], [0.07, 3.95, 0], [0, 0, 3.57]]}, {"site": "Sc2", "mean": 3.89, "tensor": [[3.97, -0.04, 0], [0.04, 3.97, 0], [0, 0, 3.75]]}, {"site": "In", "mean": 3.43, "tensor": [[3.49, 0.07, 0], [-0.07, 3.49, 0], [0, 0, 3.31]]}, {"site": "O1", "mean": -2.48, "tensor": [[-2.52, 0, 0], [0, -2.62, 0.7], [0, 0.84, -2.3]]}, {"site": "O2", "mean": -2.48, "tensor": [[-2.63, -0.29, 0.54], [-0.29, -2.41, -0.21], [0.62, -0.22, -2.39]]}], "infrared_active_frequencies_cm-1": [88, 145, 190, 217, 250, 272, 283, 300, 318, 323, 333, 383, 389, 406, 412, 468, 476, 523, 537, 573, 656], "permittivity_that_each_adds": [0.01, 0.12, 0.06, 0.0, 0.42, 0.57, 3.55, 0.47, 0.02, 2.67, 0.03, 0.22, 0.03, 1.22, 1.7, 0.65, 0.22, 0.0, 0.02, 0.0, 0.0], "other_optical_frequencies_cm-1": [89, 117, 145, 165, 170, 173, 193, 215, 233, 257, 260, 280, 299, 301, 313, 328, 350, 357, 368, 376, 389, 391, 395, 423, 424, 477, 478, 516, 521, 545, 548, 554, 581, 637, 645, 663, 676], "highest_polar_longitudinal_frequency_cm-1": 692}, "ground_state": {"method": "r²SCAN", "program": "dft", "energy_above_hull_meV_per_atom": 45, "magnetic_order": "none"}, "notes_on_the_results": {"notes": ["Of the 12.0 that the ions add to the mean permittivity, 3.55 comes from the vibration at 283 cm⁻¹ (kinetic energy 67% O and 31% Sc), 2.67 from that at 323 cm⁻¹ (76% O and 23% Sc) and 1.70 from that at 412 cm⁻¹ (88% O and 11% Sc). The lowest vibration that adds 0.1 or more is at 145 cm⁻¹ (53% In, 35% Sc and 12% O), and adds 0.12. The polar vibrations' mean frequency, weighted by what each adds and taken over inverse squares, is 315 cm⁻¹.", "The lowest optical vibration's kinetic energy is 48% In, 30% Sc and 22% O, and the highest one's 77% O and 21% Sc.", "The structure's symmetry forbids piezoelectricity."]}, "run_times": {"this_property": ["r²SCAN DFPT Γ-point phonons, permittivity and Born charges with their ground state (30 atoms, 36 k-points, further k-points of its own for the field's response): 64 s on 16 vCPUs (AMD EPYC)."]}}